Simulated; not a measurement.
{"formula": "CuCoO3", "space_group": "R-3", "property": "magnetic ordering temperature, exchange couplings and magnons", "method": {"name": "r²SCAN linear response, with a classical Monte Carlo", "program": "The DFT code and UppASD 6.0.2"}, "notes": ["The spins are turned slightly, with all the electrons free to relax, and the energy is mapped on E = −Σ J e·e over pairs of unit vectors, so a positive J favours parallel spins.", "The magnons are from linear spin-wave theory without anisotropy.", "The response leaves out the U with which the crystal was relaxed.", "The Curie–Weiss temperature is much rougher than an ordering temperature, and can have the wrong sign where couplings compete.", "A coupling's neighbours are the number of such pairs that an atom of its first site has, on average.", "With the same couplings, quantum spins S would have mean-field and Curie–Weiss temperatures (S + 1)/S times as large as these classical ones.", "The remaining notes are on the crystal's structure and ground state.", "In our tests on ten oxides and oxychlorides of divalent Cu, the gap in r²SCAN with a U missed measured ones by 0.4 eV on average, and was from 1.0 too narrow to 0.4 too wide.", "r²SCAN+U can choose the wrong magnetic order, or give one to a crystal that really has none.", "Where Cu is beyond divalent, the gap and the moments can be false: r²SCAN with a U gave both to LaCuO₃, whose films are paramagnetic metals (Wang et al., arXiv:2504.07369, 2025)."], "values": {"neel_temperature_K": 243, "mean_field_temperature_K": 309, "curie_weiss_temperature_K": 27, "model_keeps_the_order": true, "magnon_bandwidth_meV": 108, "fastest_magnon_speed_km_per_s": 25, "slowest_magnon_speed_km_per_s": 8.5, "mean_spins_with_what_they_induce_μB": {"Cu": 1.77}, "chief_couplings": [{"pair": "Cu–Cu", "distance_Å": 2.85, "neighbours": 3, "spins": "opposed", "J_meV": 1.9}, {"pair": "Cu–Cu", "distance_Å": 3.89, "neighbours": 1, "spins": "opposed", "J_meV": -13.5}, {"pair": "Cu–Cu", "distance_Å": 4.85, "neighbours": 6, "spins": "parallel", "J_meV": 1.3}, {"pair": "Cu–Cu", "distance_Å": 5.23, "neighbours": 6, "spins": "parallel", "J_meV": 4.9}, {"pair": "Cu–Cu", "distance_Å": 6.22, "neighbours": 3, "spins": "opposed", "J_meV": -10.5}, {"pair": "Cu–Cu", "distance_Å": 6.22, "neighbours": 3, "spins": "opposed", "J_meV": -1.5}, {"pair": "Cu–Cu", "distance_Å": 7.13, "neighbours": 6, "spins": "parallel", "J_meV": 1.1}]}, "structure": {"cell": {"a": 4.85, "c": 13.247}, "sites": [["Cu", "6c", 0, 0, 0.1467], ["Co", "6c", 0, 0, 0.344], ["O", "18f", 0.0106, 0.3095, 0.2533]], "relaxed_in": "r²SCAN+U (U = 3 eV on Cu and 2.3 eV on Co)", "starting_structure": "a calculated one from the Open Quantum Materials Database"}, "ground_state": {"method": "r²SCAN+U", "program": "dft", "energy_above_hull_meV_per_atom": 86, "magnetic_order": "antiferromagnetic"}, "notes_on_the_results": {"notes": ["In this calculation it is an insulator. The moment on Co (0.13 μB) counts as induced, and not as a spin. Induced moments are by Hirshfeld's partitioning.", "All of one atom's couplings add up to: Cu +79.8 meV. In such a sum each counts as positive where it favours this order. The model fades them out between 7 and 14 Å, and each sum is of the faded ones, though the chief couplings are given whole. In the model, parallel spins lie 36 meV per spin above this order, with the structure held.", "In the model this order is stable against every small turn, so no spiral, canting or other order lies lower.", "The response is on a k-mesh of 343 points, with a smearing of 0.05 eV.", "On Cu, r²SCAN's magnons are probably too high, as Sr₂CuO₂Cl₂'s are by nearly half."]}, "run_times": {"this_property": ["r²SCAN single point (10 atoms, 196 k-points, spin-polarised, light settings): 14 s on 4 vCPUs (AMD EPYC).", "r²SCAN single point with exchange couplings (10 atoms, 7×7×7 k-mesh, spin-polarised): 7.3 min on 4 vCPUs (Intel Xeon).", "UppASD, classical Heisenberg Monte Carlo temperature scan with the model's ground state and spin waves (2 spins and 253 couplings per cell, supercells of some thousands of spins): 2.7 min on 2 vCPUs (AMD EPYC).", "Together these used 35 vCPU-minutes."]}}